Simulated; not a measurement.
{"formula": "ZrOF2", "space_group": "Pca2_1", "property": "refractive index and optical absorption", "method": {"name": "r²SCAN+rVV10 by independent particles, moved to HSE06's gap, without excitons, local fields, phonons or spin–orbit coupling", "program": "dft", "known_error": "In our tests on 54 crystals with direct gaps over 1.2 eV, it missed the refractive index measured below the gap by 3% on average, while Abbe numbers were about a quarter too high, and absorption near the edge was often only half the measured."}, "notes": ["Local fields would lower the index and the absorption most for light polarised perpendicular to its layers. In our tests on four layered semiconductors, that index less the one within the layers was 0.2 to 0.6 too high, so a large birefringence may be half the real one, and a small one many times too small or of the wrong sign.", "The remaining notes are on the crystal's structure and ground state.", "The gap of a halide in r²SCAN+rVV10 is typically 25 to 35% too narrow, by our tests."], "values": {"refractive_index_at_long_wavelengths": 1.79, "electronic_permittivity": 3.21, "refractive_index_at_589_nm": 1.81, "refractive_index_at_589_nm_by_polarisation": {"along a": 1.81, "along b": 1.81, "along c": 1.83}, "birefringence_at_long_wavelengths": 0.021, "birefringence_at_589_nm": 0.022, "abbe_number": 50, "onset_of_direct_absorption_at_1_per_μm_eV": 6.18, "onset_above_band_gap_eV": 0.23, "onset_of_direct_absorption_at_10_per_μm_eV": 6.64, "direct_absorption_at_589_nm_per_μm": 0, "efficiency_of_an_ideal_solar_cell_0.5_μm_thick_by_direct_absorption_percent": 0.0}, "structure": {"cell": {"a": 5.267, "b": 7.444, "c": 4.997}, "sites": [["Zr", "4a", 0.0247, 0.1815, 0], ["O", "4a", 0.1449, 0.0388, 0.3427], ["F", "4a", 0.1831, 0.3361, 0.6978], ["F", "4a", 0.2063, 0.7037, 0.7941]], "relaxed_in": "r²SCAN+rVV10", "starting_structure": "a calculated one from the Open Quantum Materials Database"}, "ground_state": {"method": "r²SCAN+rVV10", "program": "dft", "energy_above_hull_meV_per_atom": 52, "magnetic_order": "none"}, "notes_on_the_results": {"notes": ["Every transition is moved up by 1.22 eV, which makes the least direct gap 6.05 eV, as in HSE06. The band gap in HSE06 is 5.95 eV, and without phonons nothing is absorbed between the two.", "The transition across r²SCAN+rVV10's least direct gap, at Γ, is forbidden or nearly so: its Kane energy 2|p|²/m is under 0.01 eV. The first transition at that point whose mean Kane energy is 1 eV or more lies 1.96 eV higher.", "Some polarisation reaches 1 per μm at 6.17 eV, and at 6.52 eV all of them do, a spread of 0.35 eV. By axis, it is first reached at 6.17 eV along a, 6.18 eV along b and 6.52 eV along c.", "Up to 13 eV, the mean ε₂, smoothed, has peaks of 2.3 at 6.9 eV, 4.2 at 9.8 eV and 5.9 at 11.1 eV.", "The onsets share the error of HSE06's gap. In our tests on crystals other than halides to which it gave 4 to 6 eV, HSE06 missed 14 measured band gaps by 0.4 eV on average, nearly always too narrow, and 28 edges of absorption by as much, either way."]}, "run_times": {"this_property": ["HSE06 single point with band energies (16 atoms, 36 k-points, bands at 8 k-points): 31 s on 16 vCPUs (AMD EPYC).", "r²SCAN+rVV10 single point with independent-particle optics, 2 runs (16 atoms, 90 k-points): 43 s (1 k-point for the optics, 49 empty bands) and 7.7 min (65 empty bands) on 4 vCPUs (AMD EPYC).", "Together these used 42 vCPU-minutes."]}}